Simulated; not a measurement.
{"formula": "V2Pd3Pt", "space_group": "Pmm2", "property": "relaxed structure and formation energy", "method": {"name": "r²SCAN", "program": "dft", "known_error": "On magnetic metals in our tests, it missed measured formation enthalpies by 0.08 eV per atom and volumes by 2% on average. Its competing phases and elements may have used any of our builds. Put on one zero, their energies agreed within 0.13 meV per atom in nine of ten, but about one magnetic run in fifty ended in another state."}, "notes": ["A learned potential took the relaxation's first steps, and DFT finished it. No distortion of lower symmetry was looked for, except any that an order of spins or orbitals brings, so the crystal may be unstable against one.", "The values with spin–orbit coupling rest on a further run, with no atom moved and the spins started along c. All the others leave it out.", "The hull is built from a list of measured and predicted phases of these elements, in the same method. Most of those were relaxed by a learned potential and then loosely by DFT, which in a few left the potential's cell as it was.", "In our tests the cohesive energies of 22 transition metals missed by 0.4 eV per atom on average, and a compound carries its elements' errors in proportion.", "The states at the Fermi level are averaged over about 0.1 eV.", "A label such as V1 counts that element's sites, in the structure's order.", "The formation energy is relative to bcc V, fcc Pd (ferromagnetic in r²SCAN, unlike the real metal; the moments lower that metal by about 10 meV per Pd atom) and fcc Pt.", "Our list of phases has no other structure of this formula, so none was compared.", "r²SCAN can give a metal moments that are too large, or that the real one lacks, and can choose the wrong order."], "caution": "Some of these results are doubtful; see the notes after them.", "values": {"formation_energy_eV_per_atom": -0.4, "energy_above_hull_meV_per_atom": 11, "cohesive_energy_eV_per_atom": 4.95, "band_gap_eV": 0.0, "states_at_fermi_level_per_eV_per_atom": 0.59, "unenhanced_sommerfeld_coefficient_mJ_per_K2_per_mol_of_atoms": 1.4, "density_g_per_cm3": 11.81, "volume_Å3_per_atom": 14.44, "magnetic_order": "antiferromagnetic", "kind_of_order_is_decided_in_this_method": true, "net_moment_μB_per_formula_unit": 0.0, "formation_energy_with_spin_orbit_eV_per_atom": -0.395, "band_gap_with_spin_orbit_eV": 0.0, "states_at_fermi_level_with_spin_orbit_per_eV_per_atom": 0.59, "dimensions_of_bonding": 3, "is_polar": true, "nearest_neighbours_Å": {"Pd–Pd": 2.69, "V–Pt": 2.69, "V–Pd": 2.7, "Pd–Pt": 2.72}, "neighbours": {"V1": "4 Pt at 2.69 Å, 6 Pd (4 at 2.73, 1 at 2.80 and 1 at 2.81 Å) and 2 V at 2.74 Å [cuboctahedron]", "V2": "9 Pd (4 at 2.70, 4 at 2.71 and 1 at 2.77 Å), 2 V at 2.74 Å and 1 Pt at 2.81 Å [cuboctahedron]", "Pd1": "3 Pd (1 at 2.69 and 2 at 2.74 Å), 5 V (4 at 2.70 and 1 at 2.80 Å) and 4 Pt at 2.77 Å [cuboctahedron]", "Pd2": "7 Pd (1 at 2.69 and 6 at 2.74 Å) and 5 V (4 at 2.71 and 1 at 2.81 Å) [cuboctahedron]", "Pd3": "1 Pt at 2.72 Å, 5 V (4 at 2.73 and 1 at 2.77 Å) and 6 Pd at 2.74 Å [cuboctahedron]", "Pt": "5 V (4 at 2.69 and 1 at 2.81 Å), 5 Pd (1 at 2.72 and 4 at 2.77 Å) and 2 Pt at 2.74 Å [cuboctahedron]"}, "lowest_mixture_of_other_formulas": [{"formula": "VPd3", "space_group": "I4/mmm", "share_of_atoms": 0.667, "formation_energy_eV_per_atom": -0.278, "structure_is_from": "the Materials Project"}, {"formula": "VPt", "space_group": "Pmma", "share_of_atoms": 0.333, "formation_energy_eV_per_atom": -0.678, "structure_is_from": "the Materials Project"}], "energy_above_that_mixture_meV_per_atom": 11}, "structure": {"cell": {"a": 2.739, "b": 3.812, "c": 8.297}, "sites": [["V", "1a", 0, 0, 0], ["V", "1d", 0.5, 0.5, 0.4977], ["Pd", "1a", 0, 0, 0.3369], ["Pd", "1a", 0, 0, 0.661], ["Pd", "1d", 0.5, 0.5, 0.8314], ["Pt", "1d", 0.5, 0.5, 0.1592]], "relaxed_in": "r²SCAN", "before_relaxation": {"source": "a calculated one from the Open Quantum Materials Database", "space_group": "Pmm2", "cell": {"a": 2.735, "b": 3.785, "c": 8.339}, "sites": [["V", "1a", 0, 0, 0], ["V", "1d", 0.5, 0.5, 0.4965], ["Pd", "1a", 0, 0, 0.3379], ["Pd", "1a", 0, 0, 0.6581], ["Pd", "1d", 0.5, 0.5, 0.8327], ["Pt", "1d", 0.5, 0.5, 0.1566]]}}, "notes_on_the_results": {"notes": ["In its magnetic order, a distortion strains the crystal by up to 0.2%, which is averaged out in the structure that is given."]}, "run_times": {"relaxation_and_ground_state": ["The learned potential PET-OMat, first guess at the structure, which DFT may not use (6 atoms): 8 s on 4 vCPUs (AMD EPYC).", "r²SCAN single point (6 atoms, 96 k-points, spin-polarised): 2.4 min on 4 vCPUs (AMD EPYC).", "r²SCAN relaxation, 3 runs (spin-polarised): from 21 s (6 atoms, 420 k-points, 6 steps) to 29 s (12 atoms, 256 k-points, 6 steps) on 16 vCPUs (AMD EPYC), summing to 77 s.", "r²SCAN single point, 8 runs (6 atoms): from 15 s (504 k-points, light settings) to 55 s (990 k-points, spin-polarised) on 4 vCPUs (AMD EPYC), summing to 4.0 min.", "r²SCAN single point, 11 runs (spin-polarised): from 14 s (12 atoms, 288 k-points, light settings) to 55 s (12 atoms, 486 k-points) on 16 vCPUs (AMD EPYC), summing to 5.2 min.", "r²SCAN single point with band energies (12 atoms, 486 k-points, bands at 356 k-points, spin-polarised): 81 s on 16 vCPUs (AMD EPYC).", "r²SCAN single point with density of states (12 atoms, 108 k-points, 864-point k-mesh for the density of states, spin-polarised): 39 s on 16 vCPUs (AMD EPYC).", "r²SCAN+SOC single point with density of states (12 atoms, 108 k-points, 864-point k-mesh for the density of states): 89 s on 16 vCPUs (AMD EPYC).", "Together these used 3.1 vCPU-hours."]}}